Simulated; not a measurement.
{"material": "amorphous Ge₃₉Te₆₁", "family": "selector and phase-change alloys", "design": {"base": "Te", "second": "Ge", "second_percent": 39, "third": null, "third_percent": 0, "fourth": null, "fourth_percent": 0}, "nominal_atomic_percent": {"Ge": 39.0, "Te": 61.0}, "method": "One cell of this glass, which learned potentials quenched from the melt and DFT then relaxed. One cell's values scatter about the glass's. The melts were cooled under a load, which was chosen to bring six trial glasses near their measured densities. So fast a quench leaves more disorder than a real glass has, and the composition may really crystallise or unmix. VASP then calculated the cells in r²SCAN+rVV10 at one k-point, without spin. A cell counts as relaxed if no force is over 0.15 eV/Å. A learned potential proposes how the ions follow a strain or a field, and directions in which it slides are pinned. That can leave one cell's modulus a fifth too high. The moduli are Voigt's averages, an upper bound. Neighbours are counted within 0.4 Å of the sum of their covalent radii but not across four-membered rings, and their means are over the atoms. The mean bond length averages each kind of bond's median. The formation energy is from the elements' crystals and molecules, whose runs had their own cutoff and k-meshes, with no correction. The electrons' responses are plain r²SCAN's. The spectrum is of independent electrons on a finer mesh, with the empty bands raised by HSE06's shift. Tauc's line is fitted where α is 100,000 to 400,000 per cm. The index is at 1550 nm, from that spectrum alone. The index leaves out the defects' absorption, below the Tauc gap or under 0.25 eV in r²SCAN. A nearly gapless cell's index can be a fifth from the others'.", "check_against_measurements": {"summary": "Against measurements on chalcogenide films and glasses, this method's mean error, and its root-mean-square error in a change, were: density 3% low and 4% (32 cases, and 1 with no value); Young's modulus 14% low and 20% (32 cases); index 7% high and 11% (18 cases); dielectric constant κ 4% high and 24% (8 cases, and 2 with no value); Tauc gap 22% low and 29% (27 cases). Over amorphous materials of all sorts, they were 1% high and 2% for 50 bond lengths, and 1% high and 13% for 53 coordination numbers. Between like materials the Tauc gap did no better than predicting no change. There were too few cases to judge dielectric constant κ. No formation energy or thermal conductivity was compared.", "properties": {"density": {"bar": "met", "least_change_taken_as_resolved": "10%"}, "Young's modulus": {"bar": "missed, with an error in a change of 20%, against a bar of 13% and 44% for predicting no change", "least_change_taken_as_resolved": "22%"}, "refractive index": {"bar": "missed, with an error in a change of 11%, against a bar of 3.5% and 22% for predicting no change", "least_change_taken_as_resolved": "13%"}, "mean bond length": {"bar": "missed, with an error in a change of 2.7% among films, against a bar of 2% and 22% for predicting no change", "least_change_taken_as_resolved": "4%"}, "mean coordination number": {"bar": "missed, with an error in a change of 13% (15% among films), against a bar of 10% and 69% for predicting no change", "least_change_taken_as_resolved": "17%"}}, "failed": {"Tauc gap, between like materials": "an error in a change of 29%, against a bar of 9% and 24% for predicting no change"}}, "atoms_in_the_cell": {"Ge": 39, "Te": 61}, "density_g_per_cm3": 5.558, "youngs_modulus_gpa": 24.188, "mean_coordination": 2.8, "mean_bond_length_angstrom": 2.743, "formation_energy_ev_per_atom": 0.064, "bulk_modulus_gpa": 19.877, "shear_modulus_gpa": 9.323, "failures": [], "structure_from_the_learned_potential": {"cubic_cell_side_angstrom": 14.537, "positions_angstrom": {"Ge": [[3.334, 0.05, 3.429], [10.894, 14.445, 2.881], [7.963, 5.375, 11.169], [9.284, 13.442, 13.817], [9.026, 13.321, 7.133], [7.211, 12.961, 2.431], [7.542, 12.388, 10.437], [4.092, 7.886, 2.214], [12.493, 4.041, 1.303], [7.97, 5.874, 7.335], [2.048, 7.419, 13.103], [13.526, 0.407, 13.557], [2.356, 4.839, 1.193], [1.499, 5.469, 7.976], [10.939, 13.505, 10.66], [3.606, 10.595, 10.304], [13.171, 14.358, 10.026], [12.021, 0.36, 6.337], [9.714, 2.94, 5.061], [4.866, 3.348, 8.37], [2.05, 10.699, 4.024], [10.107, 3.906, 13.875], [5.627, 12.817, 13.748], [10.072, 6.412, 3.027], [7.71, 9.542, 1.543], [1.064, 1.735, 0.026], [9.204, 7.278, 5.224], [12.06, 7.724, 7.749], [5.376, 11.363, 7.346], [1.187, 9.946, 7.436], [0.065, 8.509, 10.492], [4.939, 4.954, 6.54], [4.905, 1.853, 14.532], [13.338, 4.982, 5.107], [12.002, 5.972, 11.834], [13.324, 8.974, 4.298], [6.736, 5.321, 0.398], [1.94, 2.409, 6.227], [1.61, 1.827, 9.692]], "Te": [[14.431, 3.292, 7.605], [7.351, 3.409, 9.086], [13.643, 5.128, 13.636], [14.18, 14.192, 7.659], [14.437, 12.448, 11.3], [4.62, 5.078, 2.461], [7.469, 0.375, 0.743], [9.351, 7.514, 9.491], [14.484, 11.344, 5.393], [7.743, 11.285, 12.979], [9.89, 11.581, 9.19], [5.333, 11.317, 1.587], [3.956, 12.37, 4.696], [10.122, 1.192, 7.881], [13.225, 10.915, 1.733], [13.306, 10.032, 8.817], [2.608, 4.836, 5.367], [12.672, 6.461, 2.818], [11.305, 1.547, 0.121], [6.094, 10.019, 9.699], [2.597, 8.193, 9.87], [3.314, 11.481, 12.739], [0.561, 3.257, 2.253], [3.182, 8.508, 4.769], [6.856, 14.119, 4.786], [3.08, 4.184, 10.062], [9.392, 11.589, 2.141], [14.465, 9.161, 12.946], [4.375, 8.833, 13.439], [7.017, 4.578, 5.064], [2.922, 14.431, 0.798], [2.341, 12.162, 8.667], [1.44, 10.772, 1.457], [2.742, 3.569, 13.487], [7.509, 3.286, 13.312], [1.555, 7.294, 1.307], [6.311, 13.737, 8.366], [5.531, 7.145, 7.698], [2.526, 0.107, 11.734], [11.946, 12.317, 12.788], [10.947, 9.29, 5.595], [5.321, 1.727, 3.785], [12.219, 1.97, 4.249], [8.92, 0.37, 11.458], [3.786, 1.083, 7.58], [5.168, 0.898, 11.983], [10.138, 7.943, 0.874], [13.606, 2.071, 11.243], [7.678, 10.943, 5.841], [1.057, 0.631, 4.54], [13.731, 6.107, 9.854], [10.867, 8.341, 11.673], [8.087, 7.225, 13.567], [13.358, 13.676, 2.002], [7.082, 8.753, 4.144], [11.12, 12.79, 5.197], [14.351, 7.27, 6.237], [10.414, 4.037, 11.104], [5.141, 6.012, 12.859], [10.961, 4.953, 6.441], [9.292, 4.031, 2.431]]}}, "structure_relaxed_by_dft": {"cubic_cell_side_angstrom": 14.693, "positions_angstrom": {"Ge": [[3.399, 0.08, 3.458], [10.909, 14.479, 3.0], [8.025, 5.242, 11.361], [9.583, 13.415, 14.103], [8.96, 13.596, 7.38], [7.262, 13.187, 2.45], [7.645, 12.625, 10.77], [4.149, 8.111, 2.18], [12.83, 4.159, 1.194], [7.86, 5.865, 7.635], [2.043, 7.426, 13.207], [13.702, 0.366, 13.739], [2.384, 4.939, 1.265], [1.389, 5.454, 8.016], [11.135, 13.51, 10.867], [3.667, 10.68, 10.449], [13.308, 14.398, 10.068], [12.06, 0.33, 6.4], [9.789, 2.986, 5.009], [4.796, 3.354, 8.498], [2.036, 10.888, 4.039], [10.368, 4.076, 13.977], [6.031, 12.832, 13.759], [10.164, 6.503, 3.087], [7.694, 9.712, 1.629], [1.042, 1.777, 0.114], [9.267, 7.314, 5.355], [12.275, 7.75, 7.749], [5.491, 11.701, 7.54], [1.147, 9.994, 7.526], [0.067, 8.61, 10.601], [4.936, 4.994, 6.677], [4.952, 1.857, 0.104], [13.471, 5.018, 5.059], [12.158, 6.113, 12.02], [13.371, 9.01, 4.33], [6.638, 5.511, 0.185], [1.907, 2.377, 6.334], [1.579, 1.655, 9.79]], "Te": [[14.451, 3.328, 7.554], [7.321, 3.453, 9.246], [13.998, 5.048, 13.649], [14.285, 14.347, 7.662], [0.07, 12.509, 11.211], [4.748, 5.289, 2.42], [7.54, 0.356, 0.669], [9.571, 7.578, 9.44], [14.594, 11.351, 5.459], [8.223, 11.216, 13.165], [9.901, 11.791, 9.32], [5.367, 11.635, 1.488], [3.98, 12.532, 4.721], [10.243, 1.229, 8.019], [13.252, 10.971, 1.779], [13.407, 10.078, 8.866], [2.629, 4.828, 5.448], [12.783, 6.633, 2.713], [11.614, 1.75, 0.201], [6.195, 10.229, 9.816], [2.62, 8.25, 10.039], [3.493, 11.494, 12.942], [0.521, 3.331, 2.343], [3.183, 8.693, 4.764], [6.862, 14.241, 4.857], [2.889, 4.122, 10.115], [9.44, 11.749, 2.101], [14.629, 9.179, 13.091], [4.464, 8.779, 13.464], [7.034, 4.742, 5.202], [2.993, 14.632, 0.807], [2.293, 12.251, 8.832], [1.331, 10.947, 1.482], [2.683, 3.629, 13.704], [7.763, 3.433, 13.512], [1.575, 7.419, 1.292], [6.458, 14.093, 8.533], [5.469, 7.177, 7.911], [2.707, 0.128, 11.814], [12.285, 12.299, 12.893], [11.071, 9.32, 5.696], [5.381, 1.748, 3.79], [12.279, 1.902, 4.274], [9.234, 0.318, 11.762], [3.876, 1.069, 7.591], [5.286, 1.079, 12.204], [10.09, 8.188, 0.989], [13.802, 1.951, 11.359], [7.753, 11.299, 5.878], [1.073, 0.641, 4.541], [13.874, 6.204, 9.983], [10.689, 8.422, 11.802], [8.353, 7.284, 13.647], [13.397, 13.734, 2.079], [7.15, 8.98, 4.273], [11.125, 12.921, 5.281], [14.551, 7.296, 6.153], [10.635, 4.113, 11.179], [5.092, 5.897, 12.788], [11.061, 5.032, 6.342], [9.383, 4.115, 2.438]]}}, "run_times": ["melt and quench on a learned NEP in LAMMPS, and an anneal on PET-MAD-S 1.6, 6 runs (100 atoms): 692 to 911 s each on 4 vCPUs (Intel Xeon).", "r²SCAN+rVV10 relaxation in VASP, 6 runs (100 atoms): 716 to 2,021 s each on 16 vCPUs (AMD EPYC, Intel Xeon).", "r²SCAN response to a field in VASP, 3 runs (100 atoms): 1,626 to 4,010 s each on 16 vCPUs (AMD EPYC, Intel Xeon).", "r²SCAN+rVV10 force constants in VASP, 3 runs (100 atoms): 577 to 1,192 s each on 16 vCPUs (AMD EPYC, Intel Xeon).", "r²SCAN+rVV10 elastic constants in VASP, 6 runs (100 atoms): 863 to 1,800 s each on 16 vCPUs (AMD EPYC, Intel Xeon).", "HSE06 levels in VASP, 4 runs (100 atoms): 159 to 262 s each on 16 vCPUs (AMD EPYC).", "r²SCAN optical spectrum in VASP, 4 runs (100 atoms): 444 to 688 s each on 16 vCPUs (AMD EPYC, Intel Xeon).", "r²SCAN response to a field in VASP, with no result: 112 s on 16 vCPUs (AMD EPYC)."]}